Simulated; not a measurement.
{"step": "Rh(hfac)(CO)2* + O* → Rh(CF3C(O)CC(CF3)O)(CO)2* + OH*", "abbreviations": {"hfac": "hexafluoroacetylacetonate, C5HO2F6"}, "face": "Rh(111)", "about": "Part of a network of reactions for the thermal atomic layer deposition of Rh on itself. The slab was cut from the crystal at rev-vdW-DF2's lattice (a = 3.811 Å), and is 6.6 Å thick, with its lowest 50% of atoms held. In rev-vdW-DF2's tests of this slab with Cl, CO and an adatom, a finer k-mesh than the energies' moved an energy of adsorption by up to 0.01 eV (0.6%), a wider cell (where the site was the same) by 0.04 eV (2.1%), and more held layers by 0.06 eV (3.0%), where the percentages are of those energies' mean size. The clean slab has no moment in rev-vdW-DF2, but r²SCAN+rVV10 has a magnetic state that is 3 meV an atom lower, which isn't used.", "method": "Plane-wave PAW DFT in our DFT code. rev-vdW-DF2 made the structures and vibrations, from starts that learned potentials proposed, and r²SCAN+rVV10, optB88-vdW and RPBE are single points on those structures. optB88-vdW is close kin to rev-vdW-DF2, so their agreement shows little, and RPBE has no dispersion, so it binds large fragments too weakly. A star marks what is adsorbed. Each fragment is alone in its cell on a clean face, where a film that grows is crowded and rough. Energies are electronic, with no zero-point energy unless they say so. The slab is Rh100, with its lowest 50 atoms held, in a cell of 1.57 nm² by 25 Å, with a dipole correction. Its k-mesh is 2×2 shifted for structures and 3×3 for energies, which are extrapolated from a Gaussian smearing of 0.2 eV. Each energy had a search for lower electronic states. rev-vdW-DF2's also tested for a magnet, and the other methods have spin only where it found one. Wavenumbers are with the slab held still, so by the reduced mass the stretch of a bond to one of its atoms is too low, by up to about half where that atom is much the lighter. Reactants and products are each at their lowest found, and apart, from runs that aren't among those timed here. For a metal complex that any cycle doses, a whole silane, H2, O2, O3 and N2O, that is only among the forms in which it lands from the gas. Atoms count as bonded within 1.22 times the sum of their covalent radii plus 0.1 Å, and hollows of different stacking aren't told apart.", "search": "The learned potential PET-MAD began 18 scans and 40 guesses with the bonds half made, and refined the lowest, which it also tried at 24 other places. Another learned potential climbed from 32 copies of the lowest tops. DFT tried 3 of the lowest paths, and a lower one may exist. Moves between sites and conformers are taken to be faster than the step. One calculator jumped between all these structures, which is the likely cause of any warning on its trajectory's energy.", "known_errors": ["Against 15 barriers of small molecules on Ru, Rh, Ir and NiAl, derived from measurements (three are those of functionals that match molecular beams, one of them RPBE), the mean absolute error was 0.41 eV (46% of the mean size) in rev-vdW-DF2, 0.50 (55%) in r²SCAN+rVV10, 0.35 (39%) in optB88-vdW and 0.16 (18%) in RPBE. On average rev-vdW-DF2 put the 7 from the gas 0.56 eV (77%) too low, the 5 splittings on the surface 0.29 eV (31%) too low and the 3 recombinations 0.28 eV (22%) too high. In rev-vdW-DF2, 29 differences between them of over 0.2 eV (0.87 on average) were 58% off, and 86% had the right sign. So rev-vdW-DF2 missed our pass mark (0.2 eV and 25%, with differences under 50% off and 85% right in sign). RPBE met it. Trends between faces are barely tested. No measured case had a halogen, a precursor or a large ligand, or was on Mo or a silicide.", "In all 26 whole reactions that were checked against tabulated enthalpies (of metal halides, carbonyls and RuO₄), all four methods put the way from the gaseous precursor to the film too far uphill, by a mean 1.6 to 1.9 eV a molecule (47% to 57% of the mean size). Their spread doesn't show this error, and how it's shared among the steps is unknown.", "A random 162 steps were searched again on PET-MAD alone, about three times as hard and from another seed. In rev-vdW-DF2 its top was over 0.1 eV lower (about 14% of a typical barrier) in 24, and that much higher in 11. Only 10 of the lower ones were converged saddles that lead to the products, and those were at most 0.5 eV lower.", "As a test of the program alone, VASP made r²SCAN+rVV10 single points on the same structures for 1099 steps of smaller fragments without spin. Its barriers differed from our DFT code's by a mean 0.004 eV (0.6% of their mean size), and by at most 0.03."], "outcome": "The top is a saddle that was converged on DFT's forces, with a negative curvature along its mode. DFT relaxations from its two sides gave the structures before and after it. Those could stop at 0.05 eV/Å, so either may be a shelf and no true minimum.", "top_above_the_reactants_eV": {"rev-vdW-DF2": 1.87, "r²SCAN+rVV10": 2.07, "optB88-vdW": 1.89, "RPBE": 1.77, "range": "0.30 eV, 16% of their mean size (0.20 eV without RPBE)"}, "reaction_energy_eV": {"rev-vdW-DF2": 0.58, "r²SCAN+rVV10": 0.58, "optB88-vdW": 0.66, "RPBE": 0.55, "range": "0.11 eV, 19% of their mean size (0.08 eV without RPBE)", "signs": "agree"}, "rates": {"about": "By transition-state theory, at kT/h over the highest in free energy of the top and the two sides, with no tunnelling, diffusion or count of equivalent paths. Where two fragments meet, a constant is per site, and is to be multiplied by both coverages. The adsorbate's atoms vibrate harmonically on a rigid slab, with imaginary modes and those under 50 cm⁻¹ raised to that, which understates the entropy of what is loosely bound.", "°C": [200, 300, 400], "forward": {"rev-vdW-DF2_zero_point_change_to_the_top_eV": -0.17, "rev-vdW-DF2_prefactor_over_the_top_at_300_°C_per_s": "2.8e+13", "log10_rate_constant_per_s": {"rev-vdW-DF2": [-4.8, -1.6, 0.7], "r²SCAN+rVV10": [-7.0, -3.3, -0.8], "optB88-vdW": [-5.0, -1.7, 0.6], "RPBE": [-3.7, -0.6, 1.5], "range": [3.3, 2.7, 2.3], "range_without_RPBE": [2.2, 1.7, 1.5]}}, "backward": {"rev-vdW-DF2_zero_point_change_to_the_top_eV": -0.1, "rev-vdW-DF2_prefactor_over_the_top_at_300_°C_per_s": "7.5e+12", "log10_rate_constant_per_s": {"rev-vdW-DF2": [0.2, 2.4, 3.9], "r²SCAN+rVV10": [-2.0, 0.6, 2.4], "optB88-vdW": [0.9, 3.0, 4.5], "RPBE": [1.0, 3.1, 4.5], "range": [3.0, 2.5, 2.1], "range_without_RPBE": [2.9, 2.4, 2.1]}}}, "in_rev-vdW-DF2": {"apart": {"Rh(hfac)(CO)2*": "Rh to 3 Rh; C to 1 Rh (×5); O to 1 Rh", "O*": "O to 3 Rh", "Rh(CF3C(O)CC(CF3)O)(CO)2*": "Rh to 3 Rh; C to 1 Rh (×4); C to 3 Rh; O to 1 Rh", "OH*": "O to 3 Rh"}, "along_the_path": {"before": {"eV_against_the_top_on_the_structures_mesh": -1.78, "parting_C8–H9_Å": 1.09, "forming_H9–O20_Å": 2.72, "bonded": "Rh to 3 Rh; C to 1 Rh (×5); O to 1 Rh; O to 3 Rh"}, "top": {"eV_against_the_top_on_the_structures_mesh": 0.0, "parting_C8–H9_Å": 1.53, "forming_H9–O20_Å": 1.18, "bonded": "Rh to 3 Rh; C to 1 Rh (×4); O to 2 Rh"}, "after": {"eV_against_the_top_on_the_structures_mesh": -0.94, "parting_C8–H9_Å": 4.21, "forming_H9–O20_Å": 0.98, "bonded": "Rh to 3 Rh; C to 1 Rh (×3); C to 2 Rh; O to 1 Rh; O to 3 Rh"}}, "at_the_top": {"bonds_to_the_slab_Å": {"Rh1–Rh(s)": [2.53, 2.68, 2.72], "C2–Rh(s)": [2.0], "C4–Rh(s)": [1.94], "C8–Rh(s)": [2.12], "C10–Rh(s)": [2.11], "O20–Rh(s)": [2.0, 2.07]}, "own_bonds_Å": {"Rh1–C2": 2.01, "C2–O3": 1.18, "Rh1–C4": 2.05, "C4–O5": 1.17, "Rh1–O6": 2.06, "O6–C7": 1.28, "C7–C8": 1.42, "C8–C10": 1.51, "Rh1–O11": 2.16, "C10–O11": 1.39, "C10–C12": 1.54, "C12–F13": 1.36, "C12–F14": 1.36, "C12–F15": 1.35, "C7–C16": 1.55, "C16–F17": 1.35, "C16–F18": 1.35, "C16–F19": 1.35, "H9–O20": 1.18}, "bader_charge_e": -1.44, "bader_charges_e": {"Rh1": 0.65, "C2": 0.85, "O3": -1.06, "C4": 0.85, "O5": -1.06, "O6": -1.04, "C7": 0.76, "C8": -0.26, "C10": 0.47, "O11": -0.95, "C12": 1.75, "F13": -0.64, "F14": -0.61, "F15": -0.64, "C16": 1.77, "F17": -0.63, "F18": -0.64, "F19": -0.61, "O20": -0.85}, "work_function_eV": {"clean": 5.42, "with_it": 6.05}, "d_band_centre_of_the_bonded_atoms_when_clean_eV": -1.77, "largest_move_of_a_slab_atom_Å": 0.21, "wavenumbers_cm-1": "1321i 37 45 48 54 60 64 65 70 90 105 120 147 156 179 199 209 212 228 245 260 285 295 302 353 374 381 397 406 423 446 463 468 482 490 496 506 509 557 568 619 662 694 729 758 856 934 996 1065 1082 1091 1104 1115 1163 1180 1243 1326 1374 1825 1844", "structure_Å": "Rh1 0.00 0.00 2.15; C2 -0.55 -1.93 2.19; O3 -0.82 -2.72 3.03; C4 -1.95 0.65 2.09; O5 -2.63 0.88 3.02; O6 1.70 -0.48 3.21; C7 2.85 -0.07 2.81; C8 3.15 1.10 2.06; H9 4.62 1.49 2.00; C10 2.14 2.23 2.04; O11 0.77 2.01 2.08; C12 2.47 3.32 3.08; F13 1.64 4.39 2.98; F14 2.34 2.82 4.33; F15 3.74 3.79 2.97; C16 3.96 -0.95 3.43; F17 3.70 -2.26 3.24; F18 5.19 -0.70 2.92; F19 4.01 -0.72 4.75; O20 5.68 1.82 1.61; Rh(s) -0.35 -1.86 0.20; Rh(s) -1.72 0.56 0.17; Rh(s) 1.01 0.49 -0.12; Rh(s) 3.63 0.50 0.08; Rh(s) 2.37 2.88 0.05; Rh(s) 5.08 2.90 0.03; Rh(s) 6.36 0.56 0.11"}}, "notes": ["Whatever has over nine atoms other than H is in a wider cell than the rest. Each energy is taken against its own cell's clean slab."], "run_times": ["a search for a fragment's poses with the learned potential PET-MAD (119 atoms): 3,265 s on 16 vCPUs (Intel Xeon).", "a search for a step's saddles with the learned potential PET-MAD (120 atoms): 3,156 s on 16 vCPUs (Intel Xeon).", "rev-vdW-DF2 search for a saddle and its ends in our DFT code, with the learned potential PET-MAD choosing the steps, 2 runs (120 atoms): 1,887 to 2,053 s each on 16 vCPUs (AMD EPYC, Intel Xeon).", "rev-vdW-DF2 relaxation of a slab in our DFT code (100 atoms): 59 s on 16 vCPUs (AMD EPYC).", "rev-vdW-DF2 single point on a slab in our DFT code, with a search for lower electronic states, 3 runs (100 to 120 atoms): 37 to 939 s each on 16 vCPUs (AMD EPYC).", "r²SCAN+rVV10 single point on a slab in our DFT code, with a search for lower electronic states, 2 runs (100 to 120 atoms): 352 to 1,199 s each on 16 vCPUs (AMD EPYC, Intel Xeon).", "optB88-vdW single point on a slab in our DFT code, with a search for lower electronic states, 2 runs (100 to 120 atoms): 75 to 443 s each on 16 vCPUs (AMD EPYC, Intel Xeon).", "RPBE single point on a slab in our DFT code, with a search for lower electronic states, 2 runs (100 to 120 atoms): 57 to 92 s each on 16 vCPUs (AMD EPYC).", "searches for saddles and their ends with a learned potential, and not DFT (120 atoms): 26 s on one shared H100.", "rev-vdW-DF2 force constants of an adsorbate by finite differences in our DFT code, 4 runs (120 atoms): 1,117 to 2,985 s each on 16 vCPUs (AMD EPYC, Intel Xeon)."]}